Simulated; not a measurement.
{"formula": "NaBiVCl6", "space_group": "P-31c", "property": "band gap", "method": {"name": "HSE06, without phonons or spin–orbit coupling, but for the values that name the coupling", "program": "dft", "known_error": "In our tests on 44 magnetic insulators of 3d metals, HSE06 missed the measured gap, mostly an edge of absorption, by 0.7 eV on average, and was usually too wide."}, "notes": ["Excitations within a partly filled d shell can absorb light far below this gap.", "That is with the moments along c, and is only an estimate, since a magnet's band edges may be other states in the two methods.", "The remaining notes are on the crystal's structure and ground state.", "r²SCAN+U+rVV10 can choose the wrong magnetic order, or give one to a crystal that really has none."], "caution": "The crystal's structure or ground state is in some doubt; see the notes after the results.", "values": {"band_gap_eV": 3.09, "gap_type": "direct", "valence_top_at": "Γ", "conduction_bottom_at": "Γ", "least_direct_gap_eV": 3.09, "band_gap_with_spin_orbit_eV": 2.2, "sizes_of_the_largest_moments_within_atomic_spheres_μB": {"V": 2.51}}, "structure": {"cell": {"a": 6.658, "c": 11.971}, "sites": [["Na", "2b", 0, 0, 0], ["Bi", "2c", "1/3", "2/3", 0.25], ["V", "2d", "2/3", "1/3", 0.25], ["Cl", "12i", 0.0251, 0.3634, 0.6283]], "relaxed_in": "r²SCAN+U+rVV10 (U = 1 eV on V)", "starting_structure": "a calculated one from the Alexandria database"}, "ground_state": {"method": "r²SCAN+U+rVV10", "program": "dft", "energy_above_hull_meV_per_atom": 7, "band_gap_eV": 2.39, "band_gap_with_spin_orbit_eV": 1.51, "magnetic_order": "ferromagnetic", "kind_of_order_is_decided_in_this_method": false}, "notes_on_the_results": {"notes": ["Both edges belong to the majority spin.", "The gap with spin–orbit coupling is HSE06's, less the 0.89 eV that the coupling takes from the gap in r²SCAN+U+rVV10 on this structure.", "The remaining notes are on the crystal's structure and ground state.", "The magnetic order is undecided, since the lowest states are too close to rank with confidence.", "The gap depends on the order: in r²SCAN+U+rVV10 and on the same k-points, another state, with opposed spins and no net moment, has a gap that is 0.07 eV wider."]}, "run_times": {"this_property": ["HSE06 single point (18 atoms, 32 k-points, spin-polarised): 38 s on 16 vCPUs (Intel Xeon)."]}}